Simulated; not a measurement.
{"material": "amorphous SiO₂/largely crystalline HfO₂ with an oxide layer of 75% V and 25% Y", "family": "dipole layers between amorphous silica and largely crystalline hafnia", "design": {"dopant": "V", "codopant": "Y", "share": 25}, "added_cations_1e14_per_cm2": {"V": 5.44, "Y": 1.81}, "method": "Learned potentials made this structure. NEP89 quenched the two films, and PET-MAD relaxed them, and then, with every mass set to 25 u, melted the middle of the stack at 5000 K, held it at 3200 K for 4.5 ps, cooled it to 1400 K in 9 ps and then to 100 K, and relaxed it. r²SCAN at 500 eV (PAW, Γ point, dipole correction) then relaxed it for up to 12 steps, towards 0.12 eV/Å. Atoms tagged 0 stayed where the potentials put them, and those tagged 2 moved as one body. The undoped stacks' and crystalline oxides' values were calculated beforehand in the DFT code, with the same PAW files. A threshold shift is the vacuum step of a blank, which is the same stack with a layer of HfO₂, less this stack's.", "check_against_measurements": "This method missed its check: for six elements, differences between mean shifts were 0.32 V off, where 0.25 was allowed and predicting no change gives 0.44. That supports a large change's direction, and not its size. The other quantities are unchecked. No measured shift was compared for V. Measured with Y alone, in other stacks: −0.14 V for 0.1 nm of its oxide, and −0.22 V for 0.7 nm (Zheng et al., IEEE Transactions on Electron Devices, 2022).", "limits": "There is no silicon channel, gate metal or fixed charge, and the layer was put at the interface by hand. The potentials have no explicit long-range electrostatics. PET-MAD's energies favour large dipoles more than r²SCAN's do, so it probably exaggerates differences between layers. The slab's free faces can set its gap. The melt's height is fixed by an assumed volume for each oxide, which the added thickness mostly repeats.", "note": "This is one small glass. Its step scatters from glass to glass by 0.6 to 1.2 V, depending on the layer, so only the mean of many is a prediction. A state's shares are as the DFT code divides it among the atoms, and another division would give other shares.", "zero_of_the_shifts": "The blank only adds HfO₂ to HfO₂, which should shift nothing, yet its vacuum step lies 0.26 ± 0.05 V from that of the stack with no layer, for an unknown cause. So the zero of these shifts is unsure by about that much, and those from the blank were mostly more negative than the measured ones.", "threshold_shift_of_all_cells_V": {"mean": -0.318, "standard_error": 0.074, "cells": 126, "mean_from_the_stack_with_no_layer": -0.05}, "r2SCAN": {"vacuum_step_hafnia_less_silica_eV": -0.799, "slab_gap_eV": 1.618, "highest_filled_state_shares": {"O": 0.95, "Si": 0.0, "Hf": 0.05, "V": 0.0, "Y": 0.0}, "lowest_empty_state_shares": {"O": 0.26, "Si": 0.0, "Hf": 0.02, "V": 0.71, "Y": 0.01}, "threshold_shift_V": -0.347, "largest_force_left_eV_per_angstrom": 0.101, "dopants": {"V": {"effective_coordination_number": 3.91, "oxygen_bond_angstrom": 1.716, "share_of_its_oxygens_on_Si": 0.19, "share_of_its_oxygens_on_Hf": 0.43}, "Y": {"effective_coordination_number": 5.35, "oxygen_bond_angstrom": 2.242, "share_of_its_oxygens_on_Si": 0.18, "share_of_its_oxygens_on_Hf": 0.45}}, "Si_O_Si_bridges": 45, "oxygens_on_one_Si": 6, "O_O_bonds": 0}, "structure_from_the_learned_potentials": {"cell_angstrom": [10.5, 10.5, 30.0], "elements": "O O O O O O O O O Si O O Si Si O Si Si Si O O O O O O O Si O O O O O Si O O O O O O O O O O Si Si Si O Si O O O Si O O O Si Si O O Si Si Si O Si O Si Si O O Si O Si Si O Hf O O Hf Hf Hf O O Hf Hf O O O O Hf O O O O Hf Hf Hf Hf Hf O O O O Hf Hf O O O Hf O Hf O O O Hf Hf O O Hf O O Hf O Hf O O O Hf Hf O O O O O O Hf O O O O O O O O O O V O O O O O O V O V O O V O O O O Y O O O O V O V Y", "tags": "01101110110101000101001000100111001000011100110111111101000100000100111121112212122111121122111111222112222212221121222222121221111122122212111111111111111111111111111111", "positions_angstrom": [[2.528, 2.356, 7.884], [2.751, 7.938, 11.128], [9.621, 0.612, 10.735], [9.384, 2.866, 5.611], [2.824, 2.471, 12.388], [1.004, 4.337, 11.592], [9.969, 10.094, 13.231], [5.701, 1.542, 8.269], [4.244, 1.921, 10.355], [1.623, 7.874, 10.009], [9.777, 0.232, 5.88], [0.662, 6.72, 10.545], [1.121, 2.605, 8.658], [9.642, 0.886, 12.365], [4.651, 5.591, 5.341], [5.046, 5.304, 8.495], [5.757, 1.38, 6.656], [9.87, 9.735, 9.909], [10.267, 6.33, 7.696], [8.18, 1.531, 12.739], [6.161, 8.542, 7.998], [0.676, 4.146, 8.501], [4.65, 8.176, 12.797], [8.3, 8.687, 6.329], [2.06, 7.514, 8.481], [2.782, 2.344, 6.265], [3.398, 10.43, 11.961], [6.246, 7.569, 5.555], [6.214, 5.723, 7.463], [9.07, 8.625, 10.778], [0.928, 9.33, 9.969], [10.421, 5.476, 11.197], [2.756, 3.814, 5.577], [6.211, 10.37, 6.182], [6.839, 1.99, 10.542], [10.495, 1.789, 7.816], [9.468, 9.701, 8.335], [2.093, 6.323, 6.172], [4.251, 1.66, 6.043], [4.775, 9.141, 10.183], [1.314, 2.172, 10.189], [6.818, 7.62, 10.443], [6.706, 8.83, 6.501], [8.045, 3.649, 6.197], [3.918, 8.949, 11.557], [5.422, 1.452, 12.651], [3.29, 5.213, 6.16], [7.653, 7.753, 12.92], [0.302, 2.024, 12.644], [4.75, 6.639, 9.339], [3.977, 1.442, 11.873], [5.529, 4.019, 9.357], [6.96, 10.004, 11.677], [9.706, 5.882, 12.59], [1.117, 7.121, 7.21], [6.854, 1.118, 11.915], [1.428, 1.684, 5.616], [7.371, 4.934, 5.369], [9.78, 4.975, 8.462], [1.384, 2.776, 11.69], [6.162, 5.963, 5.858], [6.855, 2.518, 6.22], [9.676, 9.382, 6.764], [8.59, 4.231, 7.637], [10.389, 1.69, 6.184], [5.633, 7.998, 9.423], [3.717, 4.89, 7.69], [0.492, 8.458, 6.519], [3.852, 7.736, 14.166], [9.342, 5.067, 10.034], [5.584, 2.414, 9.604], [7.625, 8.536, 11.489], [3.546, 9.158, 24.659], [3.503, 4.41, 19.274], [10.495, 0.317, 20.871], [1.757, 3.816, 14.848], [1.796, 2.758, 24.229], [1.797, 8.007, 24.227], [0.117, 4.357, 19.348], [7.048, 6.717, 24.596], [3.68, 8.175, 20.64], [3.546, 5.342, 23.128], [5.297, 8.006, 24.227], [8.715, 5.473, 19.168], [5.182, 3.164, 18.954], [7.142, 2.929, 20.526], [6.982, 5.602, 21.013], [0.05, 0.093, 23.128], [1.798, 8.535, 19.065], [0.068, 5.628, 20.997], [0.044, 3.908, 24.652], [5.295, 9.473, 22.839], [1.786, 1.87, 20.564], [5.369, 1.783, 20.525], [5.397, 7.046, 20.551], [10.462, 9.416, 19.241], [6.817, 4.431, 19.194], [6.965, 9.455, 16.889], [0.047, 6.719, 24.595], [3.548, 1.468, 24.601], [1.797, 4.222, 22.837], [8.862, 3.087, 16.907], [3.496, 9.614, 19.217], [8.799, 9.477, 22.835], [1.799, 1.495, 22.647], [8.8, 6.748, 22.641], [8.796, 2.756, 24.222], [0.048, 9.16, 24.653], [8.782, 1.625, 20.563], [7.044, 3.906, 24.648], [5.293, 1.494, 22.641], [7.048, 1.467, 24.592], [8.735, 7.008, 20.495], [1.803, 7.017, 20.549], [5.296, 6.745, 22.644], [1.564, 0.742, 15.084], [5.295, 2.756, 24.222], [8.796, 4.225, 22.834], [8.802, 1.497, 22.639], [0.046, 5.342, 23.127], [1.799, 6.744, 22.644], [7.047, 0.09, 23.126], [3.692, 6.137, 14.505], [3.547, 3.909, 24.655], [10.474, 8.152, 20.801], [7.046, 5.342, 23.127], [3.547, 0.091, 23.133], [7.051, 8.081, 20.333], [3.49, 5.621, 20.979], [1.735, 5.709, 19.076], [7.045, 0.523, 21.087], [3.566, 0.37, 20.814], [1.8, 9.47, 22.835], [8.798, 8.009, 24.223], [7.438, 4.34, 17.23], [3.546, 6.717, 24.599], [0.047, 1.467, 24.599], [5.294, 4.223, 22.833], [4.859, 8.279, 18.323], [7.047, 9.158, 24.652], [5.549, 0.399, 18.883], [1.661, 0.563, 18.884], [6.665, 6.852, 16.854], [7.341, 1.541, 17.074], [7.088, 0.234, 18.045], [3.32, 4.778, 17.051], [9.539, 7.546, 15.032], [1.816, 3.225, 19.055], [0.038, 2.901, 20.869], [8.001, 5.541, 14.732], [1.007, 2.203, 16.902], [2.563, 5.31, 15.656], [10.164, 4.573, 17.21], [1.696, 0.451, 17.052], [5.248, 5.699, 19.065], [3.224, 10.294, 17.093], [8.71, 6.658, 13.806], [4.784, 8.297, 15.417], [8.589, 0.133, 18.952], [9.203, 2.719, 18.805], [9.703, 2.509, 15.073], [8.9, 6.35, 17.008], [2.442, 8.457, 14.122], [3.558, 2.897, 20.811], [9.296, 7.926, 18.554], [1.447, 6.424, 16.002], [0.878, 2.376, 15.197], [0.473, 9.754, 16.981], [5.733, 8.172, 16.851], [0.598, 9.127, 14.725]]}, "structure_after_r2SCAN": {"cell_angstrom": [10.5, 10.5, 30.0], "elements": "O O O O O O O O O Si O O Si Si O Si Si Si O O O O O O O Si O O O O O Si O O O O O O O O O O Si Si Si O Si O O O Si O O O Si Si O O Si Si Si O Si O Si Si O O Si O Si Si O Hf O O Hf Hf Hf O O Hf Hf O O O O Hf O O O O Hf Hf Hf Hf Hf O O O O Hf Hf O O O Hf O Hf O O O Hf Hf O O Hf O O Hf O Hf O O O Hf Hf O O O O O O Hf O O O O O O O O O O V O O O O O O V O V O O V O O O O Y O O O O V O V Y", "tags": "01101110110101000101001000100111001000011100110111111101000100000100111121112212122111121122111111222112222212221121222222121221111122122212111111111111111111111111111111", "positions_angstrom": [[2.528, 2.356, 7.884], [2.763, 7.99, 11.087], [9.626, 0.706, 10.699], [9.384, 2.866, 5.611], [2.8, 2.552, 12.379], [1.049, 4.455, 11.543], [9.992, 10.238, 13.194], [5.701, 1.542, 8.269], [4.232, 1.998, 10.34], [1.613, 7.934, 9.992], [9.777, 0.232, 5.88], [0.609, 6.832, 10.551], [1.121, 2.605, 8.658], [9.631, 1.013, 12.326], [4.651, 5.591, 5.341], [5.046, 5.304, 8.495], [5.757, 1.38, 6.656], [9.879, 9.81, 9.903], [10.267, 6.33, 7.696], [8.158, 1.614, 12.721], [6.161, 8.542, 7.998], [0.676, 4.146, 8.501], [4.657, 8.342, 12.755], [8.3, 8.687, 6.329], [2.06, 7.514, 8.481], [2.782, 2.344, 6.265], [3.361, 10.523, 11.874], [6.246, 7.569, 5.555], [6.214, 5.723, 7.463], [9.06, 8.729, 10.786], [0.938, 9.402, 9.95], [10.414, 5.556, 11.189], [2.756, 3.814, 5.577], [6.211, 10.37, 6.182], [6.833, 2.044, 10.534], [10.495, 1.789, 7.816], [9.468, 9.701, 8.335], [2.093, 6.323, 6.172], [4.251, 1.66, 6.043], [4.762, 9.193, 10.123], [1.319, 2.218, 10.198], [6.811, 7.687, 10.448], [6.706, 8.83, 6.501], [8.045, 3.649, 6.197], [3.898, 9.046, 11.495], [5.39, 1.523, 12.641], [3.29, 5.213, 6.16], [7.646, 7.869, 12.905], [0.226, 2.214, 12.607], [4.765, 6.642, 9.347], [3.95, 1.526, 11.853], [5.551, 4.035, 9.345], [6.926, 10.09, 11.654], [9.686, 5.942, 12.586], [1.117, 7.121, 7.21], [6.826, 1.196, 11.916], [1.428, 1.684, 5.616], [7.371, 4.934, 5.369], [9.78, 4.975, 8.462], [1.374, 2.884, 11.671], [6.162, 5.963, 5.858], [6.855, 2.518, 6.22], [9.676, 9.382, 6.764], [8.59, 4.231, 7.637], [10.389, 1.69, 6.184], [5.622, 8.017, 9.42], [3.717, 4.89, 7.69], [0.492, 8.458, 6.519], [3.795, 8.007, 14.11], [9.347, 5.1, 10.032], [5.583, 2.438, 9.587], [7.607, 8.636, 11.47], [3.304, 9.776, 24.589], [3.264, 4.952, 19.233], [10.277, 0.908, 20.772], [1.651, 4.207, 14.705], [1.555, 3.375, 24.158], [1.556, 8.624, 24.156], [-0.11, 4.904, 19.273], [6.807, 7.335, 24.525], [3.46, 8.76, 20.589], [3.304, 5.96, 23.058], [5.055, 8.624, 24.157], [8.492, 5.998, 19.112], [4.949, 3.72, 18.899], [6.947, 3.501, 20.395], [6.738, 6.181, 20.931], [-0.191, 0.711, 23.058], [1.573, 9.086, 19.028], [-0.155, 6.217, 20.912], [-0.197, 4.526, 24.582], [5.054, 10.091, 22.769], [1.542, 2.431, 20.494], [5.145, 2.353, 20.456], [5.164, 7.619, 20.481], [10.233, 9.961, 19.169], [6.558, 5.013, 19.109], [6.718, 9.992, 16.797], [-0.194, 7.336, 24.525], [3.306, 2.086, 24.531], [1.556, 4.84, 22.767], [8.652, 3.614, 16.819], [3.275, 10.168, 19.173], [8.558, 10.095, 22.765], [1.557, 2.113, 22.577], [8.558, 7.366, 22.571], [8.555, 3.373, 24.151], [-0.194, 9.778, 24.583], [8.556, 2.193, 20.48], [6.802, 4.524, 24.578], [5.052, 2.112, 22.571], [6.806, 2.085, 24.522], [8.501, 7.568, 20.422], [1.564, 7.572, 20.478], [5.055, 7.363, 22.573], [1.402, 1.134, 15.025], [5.054, 3.374, 24.152], [8.555, 4.843, 22.764], [8.561, 2.115, 22.569], [-0.195, 5.96, 23.056], [1.558, 7.362, 22.573], [6.806, 0.708, 23.056], [3.677, 6.416, 14.476], [3.305, 4.527, 24.584], [10.22, 8.74, 20.739], [6.804, 5.96, 23.056], [3.305, 0.709, 23.062], [6.824, 8.647, 20.247], [3.242, 6.212, 20.916], [1.511, 6.262, 18.991], [6.809, 1.118, 21.01], [3.336, 0.957, 20.742], [1.558, 10.088, 22.765], [8.557, 8.626, 24.153], [7.232, 4.86, 17.188], [3.305, 7.335, 24.528], [-0.194, 2.085, 24.528], [5.053, 4.841, 22.762], [4.658, 8.821, 18.279], [6.806, 9.776, 24.582], [5.315, 0.951, 18.816], [1.489, 1.099, 18.801], [6.48, 7.357, 16.883], [7.124, 2.078, 17.022], [6.849, 0.764, 17.974], [3.158, 5.154, 17.004], [9.515, 7.781, 14.952], [1.576, 3.766, 18.99], [-0.212, 3.489, 20.807], [7.95, 5.77, 14.748], [0.973, 2.701, 16.818], [2.471, 5.658, 15.574], [9.961, 5.091, 17.133], [1.521, 0.923, 16.985], [4.978, 6.267, 18.997], [3.027, 10.714, 17.014], [8.721, 6.804, 13.779], [4.614, 8.686, 15.369], [8.333, 0.646, 18.889], [9.077, 3.179, 18.674], [9.583, 2.948, 15.047], [8.68, 6.848, 16.972], [2.386, 8.718, 13.963], [3.318, 3.476, 20.752], [9.09, 8.449, 18.477], [1.431, 6.856, 15.878], [0.758, 2.786, 15.122], [0.262, 10.251, 16.926], [5.536, 8.671, 16.824], [0.6, 9.374, 14.757]]}, "run_times": ["melt and quench of 2 cells with the learned potential PET-MAD, 64 runs (170 atoms): 2,615 to 6,395 s each on 4 vCPUs (AMD EPYC, Intel Xeon).", "r²SCAN relaxation, 128 runs (170 atoms): 99 to 728 s each on 16 vCPUs (AMD EPYC, Intel Xeon).", "HSE06 single point, 4 runs (170 atoms): 606 to 1,028 s each on 16 vCPUs (AMD EPYC, Intel Xeon)."]}